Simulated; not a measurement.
{"formula": "Nb3W2B6", "space_group": "Cmmm", "property": "orbital make-up of the electronic states", "method": {"name": "r²SCAN, with Löwdin's projections of the states", "program": "our DFT code", "known_error": "In our tests on 61 crystals, our DFT code and VASP agreed within 0.05 eV on a centre and 1 point on a share nine times in ten, but another choice of orbitals often changes a share by 10 to 60% of itself, and typically moves a centre by 0.1 eV, or by 0.3 for an early metal's d and 0.7 for a metal's p."}, "notes": ["Our DFT code projects the states on free atoms' orbitals, made orthogonal by Löwdin's method, and our own script averages over energy, so counts and shares are approximate.", "A shell's centre is the mean energy of the middle 80% of its filled states, over all its element's atoms, and its marks are the means around their 10% and 90% points. Its count includes its share of the bonds, so a formally empty shell has one too.", "Energies are from the Fermi level, and states are counted down to −17 eV. A shell may have gaps between its marks, so its centre is a mean and needn't be a level. Weight in a distant band can pull a mark far out, and the centre too.", "Densities of states are of both spins, and are converged to about 5%, except beside narrow peaks and in dips. Those at the Fermi level are averaged over about 0.1 eV, so beside a steep edge they take in its tail.", "The rest of the states lies in shells that aren't named, such as most elements' outer s, or in no orbital, as between the atoms. Most metals' empty p shells aren't projected on, so their neighbours' counts and shares take in part of that weight.", "These states are calculated without spin–orbit coupling, which would split W 5d."], "values": {"filled_shells": {"Nb 4d": {"electrons_per_atom": 4.1, "centre_eV": -3.97, "lower_mark_eV": -8.6, "upper_mark_eV": -0.9}, "W 5d": {"electrons_per_atom": 4.9, "centre_eV": -3.94, "lower_mark_eV": -8.0, "upper_mark_eV": -1.0}, "B 2p": {"electrons_per_atom": 2.5, "centre_eV": -5.57, "lower_mark_eV": -9.9, "upper_mark_eV": -2.9}}, "states_at_the_fermi_level_per_eV_per_atom": 0.34, "mean_states_per_eV_per_atom_in_ranges_from_the_fermi_level": {"−1.5 to 0 eV": 0.22, "−0.3 to 0 eV": 0.31, "0 to 0.3 eV": 0.35, "0 to 1.5 eV": 0.38}, "shares_at_the_fermi_level_percent": {"Nb 4d": 51, "W 5d": 31, "B 2p": 14, "the rest": 3}, "states_at_the_fermi_level_per_eV_per_atom_of_its_element": {"Nb 4d": 0.65, "W 5d": 0.59, "B 2p": 0.09}}, "structure": {"cell": {"a": 3.122, "b": 22.557, "c": 3.245}, "sites": [["Nb", "2a", 0, 0, 0], ["Nb", "4i", 0, 0.3838, 0], ["W", "4j", 0, 0.196, 0.5], ["B", "4i", 0, 0.2732, 0], ["B", "4j", 0, 0.0827, 0.5], ["B", "4j", 0, 0.4597, 0.5]], "relaxed_in": "r²SCAN", "starting_structure": "a calculated one, made by putting other elements into a structure from the Materials Project or the Crystallography Open Database and relaxing it with the learned potential PET-OMat"}, "ground_state": {"method": "r²SCAN", "program": "our DFT code", "energy_above_hull_meV_per_atom": 4, "magnetic_order": "none"}, "notes_on_the_results": {"notes": ["Within 1.5 eV of the Fermi level the density of states, per eV and atom and averaged over about 0.1 eV, is highest (0.48) at +1.45 eV. Within 1.5 eV of the Fermi level it is lowest (0.11) at −1.25 eV."]}, "run_times": {"this_property": ["Our DFT code, r²SCAN single point with density of states (11 atoms, 11×11×11 k-mesh, 8,820-point k-mesh for the density of states): 48 s on 16 vCPUs (AMD EPYC)."]}}